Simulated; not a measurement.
{"formula": "YCoZn11", "space_group": "C2/m", "property": "magnetic moments under pressure", "method": {"name": "r²SCAN, from cells of slightly less and more volume with the shape and atoms relaxed, at 0 K", "program": "dft", "known_error": "In our tests of r²SCAN on three strongly magnetic metals, the net moment's fall with pressure was within 12% of the measured one in two of them, but three times too small in YFe₂, and in 29 crystals whose d ln m/d ln V was 1 or more, another meta-GGA found no magnetic order in half, and typically differed by a factor of two in the rest."}, "notes": ["The remaining notes are on the crystal's structure and ground state.", "r²SCAN puts the magnetic metals Cr, Fe and Co too low in energy beside many of their compounds, so one that has been made can seem unstable, most of all where that element is among its competing phases.", "r²SCAN can give a metal moments that are too large, or that the real one lacks, and can choose the wrong order."], "structure": {"cell": {"a": 5.016, "b": 12.417, "c": 6.653, "beta": 111.97}, "sites": [["Y", "2a", 0, 0, 0], ["Co", "2c", 0, 0, 0.5], ["Zn", "2d", 0, 0.5, 0.5], ["Zn", "4e", 0.25, 0.25, 0], ["Zn", "8j", 0.1184, 0.3915, 0.2225], ["Zn", "8j", 0.1626, 0.1735, 0.3578]], "relaxed_in": "r²SCAN", "starting_structure": "a calculated one from the Alexandria database"}, "values": {"log_moment_slope_with_log_volume": 1.81, "hydrostatic_bulk_modulus_GPa": 97.2}, "ground_state": {"method": "r²SCAN", "program": "dft", "energy_above_hull_meV_per_atom": 31, "magnetic_order": "antiferromagnetic"}, "notes_on_the_results": {"notes": ["With 2% less and more volume (steps of 0.02 in ln V), and the shape and atoms relaxed, in the same magnetic order, the pressure changes by +2.04 and −1.85 GPa, which is a bulk modulus of 97.2 GPa. Each 1% of volume changes a by 0.38%, b by 0.32% and c by 0.31%, and the angles too.", "The integral of the spin density's size, which is 0.15 μB per atom, changes by −3.78% when squeezed and by +3.48% when stretched, so d ln m/d ln V is 1.81."]}, "run_times": {"this_property": ["r²SCAN relaxation in a fixed cell, 9 runs (26 atoms, 240 k-points, spin-polarised): from 2.1 min to 6.5 min (both of those: 3 steps) on 16 vCPUs, summing to 37 min."]}}